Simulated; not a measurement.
{"formula": "Ba2SrUO6", "space_group": "R-3", "property": "point defect", "of": {"defect": "Ba vacancy"}, "method": {"name": "HSE06 supercell at one k-point, with the atoms held where r²SCAN left them after a search in PBEsol, and corrected for its size", "program": "VASP 6.6.1, with our DFT code for the band gap and the permittivities, and pydefect 0.10.1 for the correction", "known_error": "This sort of defect wasn't checked systematically, but donors' levels deeper than 0.1 eV were 0.3 eV from measured ones on average, and anion vacancies' 0.5 eV; it binds localised holes less deeply than our study in r²SCAN, by up to 2 eV in the widest gaps."}, "notes": ["Charges from +2 to −2 were calculated, in a supercell of 60 atoms whose images lie 10.7 Å apart. There, at one mean-value k-point, away from Γ, VASP relaxed 20 defect structures with PBEsol, and then, with r²SCAN, the best at each charge that the defect held. A relaxation stops, often at its first step in the second functional, once it is predicted to gain under 4 meV more in the first or 8 meV in the second, and that gain is counted. One that runs out of steps may have up to 50 meV left. The size correction (after Kumagai and Oba) uses a static permittivity of 14 to 35 by axis.", "Only the nearest neighbours are listed, so longer bonds may be left out.", "The remaining notes are on the crystal's structure and ground state.", "A real form can lie above another if it is made at high pressure or temperature. DFT can also misrank two forms, as r²SCAN puts rutile above anatase, and hcp Co above bcc.", "Where empty 5f levels set the gap, that in r²SCAN can be far narrower than a hybrid functional's, and we haven't tested it against measurement.", "With spin–orbit coupling a gap in r²SCAN is usually too narrow, so it needn't be nearer the real one than the gap without."], "caution": "Some of these results are doubtful; see the notes after them.", "values": {"host_band_gap_eV": 4.21, "stable_charges": [0, -2], "transition_levels": [{"charges": "0/-2", "above_valence_band_eV": 0.91, "below_conduction_band_eV": 3.31}]}, "structure": {"cell": {"a": 6.331, "c": 15.067}, "sites": [["Ba", "6c", 0, 0, 0.2539], ["Sr", "3a", 0, 0, 0], ["U", "3b", 0, 0, 0.5], ["O", "18f", 0.0352, 0.4366, 0.246]], "relaxed_in": "r²SCAN", "starting_structure": "a calculated one from the Materials Project"}, "ground_state": {"method": "r²SCAN", "program": "our DFT code", "energy_above_hull_meV_per_atom": 7, "magnetic_order": "none"}, "notes_on_the_results": {"notes": ["The perfect crystal gains by a distortion that a defect or a carrier set off in another calculation, so it is probably unstable at 0 K, and these numbers are for the undistorted form.", "VASP then ran HSE06 on three of the defect's structures and on the perfect cell, with the atoms held. Those are the states that were stable in r²SCAN or might become so, and the hybrid hasn't tested any other charge. The valence-band top is the perfect cell's highest level, moved by r²SCAN's step from its k-point to the true top, and the gap of 4.2 eV is HSE06's by our DFT code. These values leave out spin–orbit coupling, which narrows the ground state's gap by 0.32 eV.", "As the Fermi level rises through the gap, the defect's charge goes from 0 to −2. (0/−2) lies 0.91 eV above the valence-band top and 3.31 eV below the conduction-band bottom. It takes more than one electron at once (negative U), and there the charge −1 lies 0.24 eV higher. No positive state was found to be stable in the gap.", "Counting from the valence-band top, the study from r²SCAN's energies, in the same gap, has (0/−1) at 0.82 eV; (−1/−2) at 0.92 eV. That study's energy at a charge of −1 isn't plain r²SCAN's, whose self-interaction tends to spread a carrier. The trapped hole's energy is taken from its orbital, as calculated in the same structure without that carrier.", "At a charge of −2, its 6 nearest O (at first 2.66 to 3.04 Å away) move about 0.3 Å outwards. At a charge of 0, one O atom nearby moves 1.5 Å, and then has 1 O at 1.50 Å, while 3 other O atoms move 0.7 to 0.9 Å.", "At a charge of 0, HSE06 leaves a force of 1.2 eV/Å, net of any in the perfect cell, on an atom, so that state might gain up to some tenths of an eV by relaxing. With self-interaction taken out, the study in r²SCAN traps a hole 0.92 eV from the valence-band top, at a charge of −1. Methods can differ by half an eV or more on such a carrier, even on one structure.", "At a charge of +2, +1 and 0 at least one starting structure didn't settle, or rearranged the whole cell, and is left out. At a charge of 0 or above, the vacancy's holes can bond the anions around it in many ways. So further starting structures brought those anions together, or moved one towards the empty site. The most promising new structures, if any, were also relaxed in r²SCAN, and count where it finds them clearly lower. A still lower one isn't ruled out. Much of the conduction-band bottom lies on U, whose 5f levels r²SCAN misplaces, so the defect's levels are less sure than usual.", "HSE06 often makes so wide a gap too narrow, by a few tenths of an eV or, in the widest, by over 2 eV, so levels may lie further from one edge or both than is given, and one just inside the true gap may be missed.", "The remaining notes are on the crystal's structure and ground state.", "The crystal lies 7 meV per atom above another structure of this formula, one from the Materials Project in space group P2_1/c."]}, "run_times": {"this_property": ["Our DFT code, r²SCAN single point (10 atoms, 4×4×4 k-mesh): 6 s on 4 vCPUs (AMD EPYC).", "Our DFT code, HSE06 single point with band energies (10 atoms, 4×4×4 k-mesh, bands at 1 k-point): 36 s on 16 vCPUs (Intel Xeon).", "Our DFT code, r²SCAN single point with band energies (10 atoms, 5×5×5 k-mesh, bands at 4 k-points): 4 s on 4 vCPUs (AMD EPYC).", "Our DFT code, r²SCAN DFPT Γ-point phonons, permittivity and Born charges with their ground state (10 atoms, 98 k-points, 256-point k-mesh for the field's response in a reduced basis, 640-point k-mesh for the sum of the electric susceptibility): 6.8 min on 16 vCPUs (Intel Xeon).", "pydefect, finite-size charge corrections, 28 runs: 2 to 6 s each on 4 vCPUs (AMD EPYC), summing to 81 s.", "Its runs, timed or not, include those on the perfect crystal, and the semilocal search for the defect's structures."]}}